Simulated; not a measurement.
{"formula": "Rb2K2ZnAs2", "space_group": "R-3m", "property": "band gap", "method": {"name": "HSE06, without phonons or spin–orbit coupling, but for the values that name the coupling", "program": "dft", "known_error": "In our tests on 150 semiconductors to which it gave 1 to 4 eV, HSE06 missed the measured gap by 0.3 eV on average, and was up to about 1 eV too narrow in ionic ones."}, "notes": ["Coordinates of k are in the reciprocal axes of the conventional cell."], "values": {"band_gap_eV": 1.37, "gap_type": "indirect", "valence_top_at": "zone-boundary point k = (0, 0.5, 1)", "conduction_bottom_at": "Γ", "least_direct_gap_eV": 1.51, "least_direct_gap_at": "Γ", "band_gap_with_spin_orbit_eV": 1.37}, "structure": {"cell": {"a": 5.863, "c": 26.546}, "sites": [["Rb", "6c", 0, 0, 0.381], ["K", "6c", 0, 0, 0.2087], ["Zn", "3a", 0, 0, 0], ["As", "6c", 0, 0, 0.086]], "relaxed_in": "r²SCAN+rVV10", "starting_structure": "a calculated one, made by putting other elements into a structure from the Materials Project or the Crystallography Open Database and relaxing it with the learned potential PET-OMat"}, "ground_state": {"method": "r²SCAN+rVV10", "program": "dft", "energy_above_hull_meV_per_atom": 6, "band_gap_eV": 1.04, "magnetic_order": "none"}, "notes_on_the_results": {"notes": ["Spin–orbit coupling doesn't change the gap in r²SCAN on this structure, and so is taken not to change HSE06's."]}, "run_times": {"this_property": ["HSE06 single point with band energies (7 atoms, 64 k-points, bands at 2 k-points): 21 s on 16 vCPUs (Intel Xeon).", "r²SCAN single point, 2 runs (7 atoms): 6 s (32 k-points) and 10 s (196 k-points) on 4 vCPUs (Intel Xeon).", "r²SCAN single point with band energies, 2 runs (7 atoms, 32 k-points): 6 s (bands at 19 k-points) and 13 s (bands at 40 k-points) on 4 vCPUs (Intel Xeon).", "r²SCAN+SOC single point with band energies (7 atoms, 32 k-points, with a search for the band edges over many further k-points): 8 s on 16 vCPUs (Intel Xeon).", "Together these used 10 vCPU-minutes.", "Of these, the runs added for a study of the band edges with spin–orbit coupling (methods run: r²SCAN, r²SCAN+SOC) used 4.5 vCPU-minutes.", "A calculation may also rest on runs that weren't added for it."]}}